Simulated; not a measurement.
{"formula": "SrZr3O4F6", "space_group": "Fm-3m", "property": "refractive index and optical absorption", "method": {"name": "r²SCAN by independent particles, moved to HSE06's gap, without excitons, local fields, phonons or spin–orbit coupling", "program": "dft", "known_error": "In our tests on 54 crystals with direct gaps over 1.2 eV, it missed the refractive index measured below the gap by 3% on average, while Abbe numbers were about a quarter too high, and absorption near the edge was often only half the measured."}, "notes": ["The onsets share the error of HSE06's gap. In our tests on 19 crystals other than halides to which it gave over 6 eV, HSE06 missed the measured gap, mostly an edge of absorption, by 0.65 eV on average, and was usually too narrow.", "The remaining notes are on the crystal's structure and ground state.", "The gap in r²SCAN is typically 20 to 30% too narrow, by our tests."], "values": {"refractive_index_at_long_wavelengths": 1.83, "electronic_permittivity": 3.35, "refractive_index_at_589_nm": 1.85, "abbe_number": 56, "onset_of_direct_absorption_at_1_per_μm_eV": 6.89, "onset_above_band_gap_eV": 0.49, "onset_of_direct_absorption_at_10_per_μm_eV": 7.09, "direct_absorption_at_589_nm_per_μm": 0, "efficiency_of_an_ideal_solar_cell_0.5_μm_thick_by_direct_absorption_percent": 0.0}, "structure": {"cell": {"a": 10.927}, "sites": [["Sr", "8c", 0.25, 0.25, 0.25], ["Zr", "24e", 0.278, 0, 0], ["O", "32f", 0.3839, 0.3839, 0.3839], ["F", "48h", 0, 0.1646, 0.1646]], "relaxed_in": "r²SCAN", "starting_structure": "a guess, made by putting other elements into another crystal's structure, and relaxing or resizing it with learned potentials"}, "ground_state": {"method": "r²SCAN", "program": "dft", "energy_above_hull_meV_per_atom": 0, "magnetic_order": "none"}, "notes_on_the_results": {"notes": ["Every transition is moved up by 1.17 eV, which makes the least direct gap 6.40 eV, as in HSE06. That is also its band gap.", "The transition across r²SCAN's least direct gap, at X, is forbidden or nearly so: its Kane energy 2|p|²/m is under 0.01 eV. The first transition at that point whose mean Kane energy is 1 eV or more lies 0.93 eV higher.", "Direct absorption that is under 1 per μm, but can still matter in a thick piece, begins at the least direct gap of 6.40 eV.", "Up to 13 eV, the mean ε₂, smoothed by 0.1 eV, has peaks of 3.3 at 7.3 eV, 8.1 at 9.7 eV and 4.8 at 11.9 eV."]}, "run_times": {"this_property": ["HSE06 single point with band energies (28 atoms, 16 k-points, bands at 2 k-points): 19 s on 16 vCPUs (AMD EPYC).", "r²SCAN single point with independent-particle optics, 2 runs (28 atoms, 4×4×4 k-mesh): 21 s (1 k-point for the optics, 89 empty bands) and 5.6 min (115 empty bands, k·p interpolation between the k-points) on 4 vCPUs (AMD EPYC).", "Together these used 29 vCPU-minutes."]}}